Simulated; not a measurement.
{"material": "amorphous SiO₂/largely crystalline HfO₂ with an oxide layer of Pa, at 3.6×10¹⁴ cations/cm²", "family": "thinner and thicker dipole layers between amorphous silica and largely crystalline hafnia", "design": {"dopant": "Pa", "codopant": null, "share": 50, "cations": 4}, "added_cations_1e14_per_cm2": {"Pa": 3.63}, "method": "Learned potentials made this structure. NEP89 quenched the two films, and PET-MAD relaxed them, and then, with every mass set to 25 u, melted the middle of the stack at 5000 K, held it at 3200 K for 4.5 ps, cooled it to 1400 K in 9 ps and then to 100 K, and relaxed it. r²SCAN at 500 eV (PAW, Γ point, dipole correction) then relaxed it for up to 12 steps, towards 0.12 eV/Å. Atoms tagged 0 stayed where the potentials put them, and those tagged 2 moved as one body. The undoped stacks' and crystalline oxides' values were calculated beforehand in the DFT code, with the same PAW files. A threshold shift is the vacuum step of a blank, which is the same stack with a layer of HfO₂, less this stack's. The blank's layer has as many cations as this one. What HSE06 adds to the blank is taken from a blank with eight. No cell was tested for whether bonds still join the silica to the hafnia.", "check_against_measurements": "At this dose the method failed its check. With La, Al and Y, mean shifts from the blank were 0.165 V off, where predicting no shift gives 0.166, though the three came out in the measured order. From the stack with no layer, which wasn't the check's zero, they were 0.05 V off. The measured values were interpolated or scaled from other doses, and the other elements and quantities are unchecked at this one. No measured shift was compared for Pa.", "limits": "There is no silicon channel, gate metal or fixed charge, and the layer was put at the interface by hand. The potentials have no explicit long-range electrostatics. PET-MAD's energies favour large dipoles more than r²SCAN's do, so it probably exaggerates differences between layers. The slab's free faces can set its gap. The melt's height is fixed by an assumed volume for each oxide, which the added thickness mostly repeats.", "note": "This is one small glass. Its step scatters from glass to glass by 0.6 to 1.2 V, depending on the layer, so only the mean of many is a prediction. A state's shares are as the DFT code divides it among the atoms, and another division would give other shares.", "zero_of_the_shifts": "The blank only adds HfO₂ to HfO₂, which should shift nothing, yet its vacuum step lies 0.21 ± 0.05 V from that of the stack with no layer, for an unknown cause. So the zero of these shifts is unsure by about that much, and those from the blank were mostly more negative than the measured ones.", "threshold_shift_of_all_cells_V": {"mean": -0.233, "standard_error": 0.067, "cells": 126, "mean_from_the_stack_with_no_layer": -0.027}, "r2SCAN": {"vacuum_step_hafnia_less_silica_eV": 1.26, "slab_gap_eV": 1.794, "highest_filled_state_shares": {"O": 0.95, "Si": 0.0, "Hf": 0.05, "Pa": 0.0}, "lowest_empty_state_shares": {"O": 0.11, "Si": 0.0, "Hf": 0.0, "Pa": 0.89}, "threshold_shift_V": -1.552, "largest_force_left_eV_per_angstrom": 0.706, "dopants": {"Pa": {"effective_coordination_number": 5.17, "oxygen_bond_angstrom": 2.156, "share_of_its_oxygens_on_Si": 0.59, "share_of_its_oxygens_on_Hf": 0.5}}, "Si_O_Si_bridges": 39, "oxygens_on_one_Si": 17, "O_O_bonds": 0}, "structure_from_the_learned_potentials": {"cell_angstrom": [10.5, 10.5, 28.0], "elements": "O O O O Si O O Si O Si O Si O O O O O Si Si O O Si Si Si O Si O O O Si O O O Si Si O O O Si O Si O O Si O Si O O Si O O O O O Si O O O O O O Si O Si Si O O O Si O O Si O O Hf O O O O O Hf O Hf Hf O O O Hf Hf O Hf Hf O O Hf Hf O O O O O O O O O Hf O O Hf Hf O O O O O O O Hf O O O Hf Hf Hf O Hf Hf O O O Hf O O O Hf O O O Hf O Hf O Hf O Pa Pa O O Pa O O O O Pa O O O O", "tags": "11101010110011101010101001111111010100000111000000000001100111001111000111221212221211212222211111112212122121221211212111211122221221122111212211111111111111", "positions_angstrom": [[1.253, 8.4, 12.658], [8.998, 6.025, 9.162], [9.794, 1.928, 12.16], [5.884, 2.443, 5.506], [8.947, 5.459, 10.674], [0.564, 1.267, 5.42], [6.208, 9.228, 12.998], [8.22, 1.629, 8.306], [0.693, 9.279, 9.922], [3.614, 5.681, 10.478], [4.979, 0.571, 7.271], [3.121, 4.092, 7.688], [5.516, 0.768, 9.922], [9.446, 9.245, 11.814], [9.771, 5.664, 14.979], [8.508, 2.124, 5.266], [3.865, 8.89, 14.224], [9.2, 8.319, 5.883], [1.692, 9.111, 8.73], [8.0, 7.351, 5.277], [3.049, 1.335, 9.723], [5.835, 0.018, 8.524], [4.814, 9.978, 13.415], [1.862, 1.843, 8.783], [3.276, 1.653, 5.637], [4.423, 7.976, 8.943], [8.48, 1.73, 9.87], [3.432, 4.826, 9.101], [8.988, 6.532, 18.503], [9.531, 2.369, 13.748], [9.37, 3.94, 10.514], [7.72, 8.182, 9.737], [7.012, 6.582, 7.554], [1.158, 5.388, 11.799], [3.934, 6.487, 6.175], [3.178, 8.995, 9.235], [9.583, 1.3, 7.502], [5.411, 6.386, 5.481], [4.66, 1.943, 6.455], [0.157, 7.94, 5.234], [6.974, 6.236, 5.952], [1.29, 0.35, 11.98], [0.546, 1.936, 9.718], [9.754, 2.395, 10.622], [1.915, 0.639, 7.691], [9.534, 1.0, 5.899], [1.792, 3.168, 7.82], [2.84, 7.321, 5.316], [8.152, 7.243, 8.514], [7.395, 0.229, 8.118], [2.162, 9.77, 5.43], [4.149, 7.168, 7.617], [7.429, 4.682, 5.634], [3.195, 5.057, 6.4], [1.643, 8.293, 5.813], [4.125, 10.27, 11.912], [4.604, 6.963, 10.167], [9.048, 9.944, 5.632], [7.467, 2.858, 7.548], [2.419, 0.822, 14.605], [4.207, 4.996, 11.782], [4.211, 1.033, 10.868], [4.41, 3.12, 7.544], [1.981, 0.748, 6.046], [4.383, 4.841, 13.406], [10.166, 6.102, 11.587], [5.635, 8.947, 8.667], [1.405, 3.813, 11.552], [7.337, 3.072, 5.94], [9.196, 7.953, 7.486], [1.437, 8.235, 7.41], [0.554, 9.458, 11.651], [0.554, 4.665, 17.229], [7.612, 5.942, 11.422], [2.232, 0.558, 22.338], [0.48, 6.956, 22.763], [2.124, 6.235, 10.79], [2.236, 9.805, 20.754], [1.918, 1.017, 18.351], [5.733, 9.812, 20.751], [9.231, 0.559, 22.336], [5.733, 7.285, 20.952], [9.322, 8.653, 18.525], [5.732, 0.562, 22.335], [5.918, 4.507, 13.685], [8.322, 7.354, 13.644], [5.732, 2.035, 20.945], [1.854, 9.366, 14.835], [7.484, 8.399, 21.234], [7.483, 4.516, 22.708], [5.732, 5.811, 22.34], [0.484, 3.144, 21.236], [3.984, 4.516, 22.711], [5.51, 3.193, 16.54], [8.789, 10.199, 16.019], [4.288, 1.808, 15.914], [3.992, 8.885, 19.131], [2.636, 3.019, 16.468], [6.212, 6.549, 15.555], [4.5, 0.618, 17.436], [0.482, 4.514, 22.708], [9.233, 7.28, 20.942], [3.895, 6.14, 14.209], [7.486, 6.959, 22.762], [7.332, 8.48, 19.075], [7.483, 3.148, 21.234], [2.232, 7.277, 20.948], [7.878, 4.909, 16.909], [3.981, 8.397, 21.238], [9.281, 4.571, 18.534], [7.483, 9.766, 22.71], [0.481, 9.764, 22.705], [0.507, 2.938, 14.212], [2.233, 2.027, 20.947], [2.685, 9.018, 16.608], [3.217, 5.992, 16.758], [3.98, 6.957, 22.766], [5.762, 3.954, 18.382], [9.234, 2.03, 20.947], [5.081, 0.775, 14.331], [3.968, 3.243, 19.075], [7.094, 6.898, 17.467], [3.982, 3.148, 21.236], [4.237, 7.397, 15.801], [1.47, 7.282, 15.233], [2.259, 9.616, 18.519], [2.232, 5.808, 22.34], [5.732, 4.563, 20.753], [3.982, 1.707, 22.762], [3.984, 9.766, 22.712], [2.08, 2.918, 18.39], [7.481, 1.709, 22.76], [9.23, 9.808, 20.752], [8.508, 8.244, 16.641], [5.754, 9.841, 18.359], [9.233, 4.557, 20.75], [0.482, 1.706, 22.766], [0.267, 3.247, 19.178], [10.402, 7.263, 13.911], [0.708, 8.412, 19.108], [9.232, 5.81, 22.334], [1.326, 5.697, 13.348], [0.483, 8.394, 21.234], [2.235, 4.556, 20.755], [2.096, 2.174, 12.916], [7.589, 8.126, 11.87], [7.597, 3.435, 19.072], [10.331, 9.201, 14.748], [1.75, 5.061, 15.602], [8.483, 3.572, 13.652], [9.022, 1.199, 14.686], [7.27, 0.12, 17.246], [3.37, 3.664, 14.005], [7.663, 5.183, 14.694], [5.672, 5.856, 18.312], [4.025, 2.28, 11.833], [5.564, 8.367, 17.038], [10.056, 10.202, 17.472]]}, "structure_after_r2SCAN": {"cell_angstrom": [10.5, 10.5, 28.0], "elements": "O O O O Si O O Si O Si O Si O O O O O Si Si O O Si Si Si O Si O O O Si O O O Si Si O O O Si O Si O O Si O Si O O Si O O O O O Si O O O O O O Si O Si Si O O O Si O O Si O O Hf O O O O O Hf O Hf Hf O O O Hf Hf O Hf Hf O O Hf Hf O O O O O O O O O Hf O O Hf Hf O O O O O O O Hf O O O Hf Hf Hf O Hf Hf O O O Hf O O O Hf O O O Hf O Hf O Hf O Pa Pa O O Pa O O O O Pa O O O O", "tags": "11101010110011101010101001111111010100000111000000000001100111001111000111221212221211212222211111112212122121221211212111211122221221122111212211111111111111", "positions_angstrom": [[1.391, 8.405, 12.45], [9.018, 6.036, 9.157], [9.804, 1.901, 12.103], [5.884, 2.443, 5.506], [9.001, 5.504, 10.69], [0.564, 1.267, 5.42], [6.266, 9.386, 12.908], [8.22, 1.629, 8.306], [0.755, 9.413, 9.871], [3.64, 5.727, 10.436], [4.979, 0.571, 7.271], [3.121, 4.092, 7.688], [5.538, 0.798, 9.903], [9.563, 9.345, 11.746], [9.868, 5.782, 14.77], [8.508, 2.124, 5.266], [3.985, 9.071, 14.223], [9.2, 8.319, 5.883], [1.732, 9.182, 8.684], [8.0, 7.351, 5.277], [3.085, 1.362, 9.673], [5.835, 0.018, 8.524], [4.899, 10.15, 13.374], [1.862, 1.843, 8.783], [3.276, 1.653, 5.637], [4.441, 8.004, 8.917], [8.481, 1.76, 9.86], [3.477, 4.827, 9.086], [9.412, 6.806, 18.352], [9.549, 2.422, 13.647], [9.37, 3.97, 10.52], [7.748, 8.225, 9.71], [7.012, 6.582, 7.554], [1.246, 5.448, 11.794], [3.934, 6.487, 6.175], [3.222, 9.049, 9.172], [9.583, 1.3, 7.502], [5.411, 6.386, 5.481], [4.66, 1.943, 6.455], [0.157, 7.94, 5.234], [6.974, 6.236, 5.952], [1.405, 0.467, 11.94], [0.548, 1.972, 9.697], [9.761, 2.428, 10.6], [1.915, 0.639, 7.691], [9.534, 1.0, 5.899], [1.792, 3.168, 7.82], [2.84, 7.321, 5.316], [8.152, 7.243, 8.514], [7.395, 0.229, 8.118], [2.162, 9.77, 5.43], [4.149, 7.168, 7.617], [7.429, 4.682, 5.634], [3.195, 5.057, 6.4], [1.643, 8.293, 5.813], [4.134, 10.413, 11.916], [4.632, 7.001, 10.134], [9.048, 9.944, 5.632], [7.467, 2.858, 7.548], [2.538, 0.965, 14.618], [4.227, 5.111, 11.77], [4.239, 1.131, 10.834], [4.41, 3.12, 7.544], [1.981, 0.748, 6.046], [4.508, 4.997, 13.373], [10.244, 6.12, 11.584], [5.668, 8.946, 8.618], [1.442, 3.863, 11.589], [7.337, 3.072, 5.94], [9.196, 7.953, 7.486], [1.437, 8.235, 7.41], [0.682, 9.568, 11.61], [0.776, 4.945, 17.006], [7.701, 6.076, 11.433], [2.691, 0.78, 22.207], [0.939, 7.178, 22.631], [2.137, 6.26, 10.688], [2.695, 10.026, 20.622], [2.579, 1.194, 18.16], [6.192, 10.034, 20.619], [9.69, 0.781, 22.205], [6.192, 7.507, 20.82], [9.69, 8.98, 18.369], [6.191, 0.783, 22.203], [6.058, 4.698, 13.561], [8.477, 7.536, 13.553], [6.191, 2.257, 20.813], [2.023, 9.54, 15.053], [7.943, 8.62, 21.103], [7.942, 4.738, 22.576], [6.191, 6.033, 22.208], [0.943, 3.366, 21.105], [4.443, 4.737, 22.579], [5.969, 3.558, 16.301], [9.321, 10.318, 15.86], [4.718, 2.133, 15.872], [4.485, 9.177, 18.984], [3.069, 3.335, 16.473], [6.526, 6.742, 15.468], [5.359, 0.984, 17.281], [0.942, 4.736, 22.576], [9.692, 7.502, 20.81], [4.072, 6.294, 14.247], [7.945, 7.18, 22.63], [7.723, 8.582, 18.967], [7.942, 3.37, 21.102], [2.692, 7.499, 20.816], [8.179, 5.139, 16.867], [4.44, 8.618, 21.106], [9.703, 4.837, 18.435], [7.942, 9.988, 22.578], [0.94, 9.986, 22.573], [0.545, 2.882, 14.151], [2.692, 2.249, 20.815], [3.155, 9.089, 16.619], [3.487, 6.32, 16.737], [4.44, 7.179, 22.635], [6.244, 4.251, 18.244], [9.693, 2.252, 20.815], [5.191, 0.988, 14.226], [4.494, 3.453, 18.94], [7.512, 7.138, 17.365], [4.441, 3.369, 21.104], [4.631, 7.649, 15.803], [1.542, 7.496, 15.232], [2.654, 9.791, 18.46], [2.691, 6.029, 22.208], [6.191, 4.785, 20.621], [4.441, 1.929, 22.631], [4.443, 9.987, 22.58], [2.593, 3.086, 18.384], [7.94, 1.93, 22.628], [9.689, 10.03, 20.62], [8.882, 8.427, 16.428], [6.272, 10.047, 18.333], [9.692, 4.779, 20.618], [0.942, 1.927, 22.634], [0.746, 3.493, 19.019], [10.585, 7.418, 13.808], [1.06, 8.682, 19.016], [9.691, 6.032, 22.202], [1.519, 5.833, 13.314], [0.942, 8.615, 21.102], [2.694, 4.778, 20.623], [2.208, 2.252, 12.953], [7.722, 8.275, 11.853], [8.045, 3.665, 18.952], [10.538, 9.429, 14.416], [2.103, 5.34, 15.565], [8.559, 3.67, 13.524], [8.914, 1.298, 14.575], [8.303, 0.125, 17.614], [3.503, 3.819, 13.968], [7.811, 5.25, 14.666], [6.009, 6.138, 18.17], [4.052, 2.421, 11.736], [6.055, 8.693, 16.886], [10.996, 10.118, 16.909]]}, "run_times": ["melt and quench of 2 cells with the learned potential PET-MAD, 64 runs (158 atoms): 2,570 to 5,644 s each on 4 vCPUs (AMD EPYC, Intel Xeon).", "r²SCAN relaxation, 128 runs (158 atoms): 248 to 4,506 s each on 16 vCPUs (AMD EPYC, Intel Xeon).", "HSE06 single point, 4 runs (158 atoms): 393 to 903 s each on 16 vCPUs (AMD EPYC, Intel Xeon)."]}